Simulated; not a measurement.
{"formula": "YMoN3", "space_group": "C2/c", "property": "refractive index and optical absorption", "method": {"name": "r²SCAN by independent particles, moved to HSE06's gap, without excitons, local fields, phonons or spin–orbit coupling", "program": "dft", "known_error": "In our tests on 54 crystals with direct gaps over 1.2 eV, it missed the refractive index measured below the gap by 3% on average, while Abbe numbers were about a quarter too high, and absorption near the edge was often only half the measured."}, "notes": ["The onsets share the error of HSE06's gap. In our tests on 150 semiconductors to which it gave 1 to 4 eV, HSE06 missed the measured gap by 0.3 eV on average, and was up to about 1 eV too narrow in ionic ones.", "Coordinates of k are in the reciprocal axes of the conventional cell.", "The remaining notes are on the crystal's structure and ground state.", "The gap in r²SCAN is typically 20 to 30% too narrow, by our tests."], "structure": {"cell": {"a": 10.925, "b": 9.395, "c": 6.199, "beta": 110.72}, "sites": [["Y", "4e", 0, 0.0871, 0.25], ["Y", "4e", 0, 0.698, 0.25], ["Mo", "8f", 0.2097, 0.4078, 0.2359], ["N", "8f", 0.1107, 0.1117, 0.6523], ["N", "8f", 0.1344, 0.2414, 0.1515], ["N", "8f", 0.1417, 0.495, 0.4532]], "relaxed_in": "r²SCAN", "starting_structure": "a calculated one from the Materials Project"}, "values": {"refractive_index_at_long_wavelengths": 2.68, "electronic_permittivity": 7.18, "refractive_index_at_589_nm": 2.89, "refractive_index_at_589_nm_by_polarisation": {"at 26° from a": 2.81, "along b": 2.86, "at 46° from c": 2.99}, "birefringence_at_long_wavelengths": 0.16, "birefringence_at_589_nm": 0.182, "abbe_number": 9.7, "onset_of_direct_absorption_at_1_per_μm_eV": 3.22, "onset_above_band_gap_eV": 0.24, "onset_of_direct_absorption_at_10_per_μm_eV": 3.33, "direct_absorption_at_589_nm_per_μm": 0, "efficiency_of_an_ideal_solar_cell_0.5_μm_thick_by_direct_absorption_percent": 2.5}, "ground_state": {"method": "r²SCAN", "program": "dft", "energy_above_hull_meV_per_atom": 0, "magnetic_order": "none"}, "notes_on_the_results": {"notes": ["Every transition is moved up by 0.68 eV, which makes the least direct gap 3.20 eV, as in HSE06. The band gap in HSE06 is 2.98 eV, and without phonons nothing is absorbed between the two.", "The transition across r²SCAN's least direct gap, at a point near k = (0, 0.38, 0), is weak: its Kane energy 2|p|²/m is 0.37 eV, as a mean over polarisations. The first transition at that point whose mean Kane energy is 1 eV or more lies 0.35 eV higher.", "The polarisations' onsets lie close together: their spread, from where one reaches 1 per μm to where all do, is 0.06 eV.", "Up to 10 eV, the mean ε₂, smoothed, has peaks of 8.6 at 3.6 eV and 8.8 at 4.7 eV.", "Sunlight (AM1.5G) offers 2.0 mA/cm² above the band gap of 2.98 eV, of which a film 500 nm thick on a mirror, with no reflection at its front, absorbs 1.0. With only the radiative loss of a perfect absorber with that gap, a film's efficiency would be 2.5%."]}, "run_times": {"this_property": ["HSE06 single point with band energies (20 atoms, 36 k-points, bands at 5 k-points): 2.0 min on 16 vCPUs (Intel Xeon).", "r²SCAN single point with independent-particle optics, 2 runs (20 atoms, 60 k-points): 22 s (1 k-point for the optics, 73 empty bands) and 6.2 min (103 empty bands) on 4 vCPUs (AMD EPYC).", "Together these used 59 vCPU-minutes."]}}